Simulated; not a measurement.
{"formula": "BaCe2O4", "space_group": "Pnma", "property": "phonon spectrum", "method": {"name": "harmonic phonons by finite displacements in r²SCAN+U", "program": "The DFT code for the forces and phonopy 4.13 for the interpolation, with our own scripts for the force constants and sums", "known_error": "In our tests of r²SCAN on magnetic insulators, mostly with a U, the highest optical frequency at Γ, without any longitudinal shift, was typically 1% from the measured one and at worst 35% (17 crystals), and the entropy, which lacks the spins' part, up to 22% too low (4)."}, "notes": ["The force constants are from frozen waves at 8 distinct wavevectors, on a superlattice that is at least 7 Å across.", "The LO–TO splitting is from Born charges and ε∞ found by perturbation theory with PBEsol+U, on the crystal as relaxed in PBEsol+U, with a U of 4 eV on Ce, so the longitudinal modes and the highest frequency are less sure than the rest.", "The optical frequencies at Γ are without the shift of the longitudinal modes.", "On a superlattice under 10 Å across the displacements may be off by 5% or more, since it has few of the long waves on which they rest.", "The sums over the modes are given whether or not the crystal survives to each temperature, and leave out anharmonicity, thermal expansion and the spins' part.", "An instability between the calculated wavevectors could be missed, as could a weak one to a uniform strain.", "The Debye temperature is that of a Debye spectrum with the same mean frequency, and can lie far from the usual one, which rests on the sound waves.", "The dispersion's lines are in the reciprocal axes of the conventional cell, and run from Γ up to the wave that doubles the primitive cell. A point with * is interpolated, which is least sure for the lowest branches, and can make a real mode imaginary. At ζ = 0 the longitudinal modes have their shift for that direction. On a superlattice under 10 Å across, a low mode with * can be off by half or more, as one was in our test of HfVGe.", "Wavevectors q are in the reciprocal axes of the conventional cell.", "The remaining notes are on the crystal's structure and ground state.", "In our tests on UO₂, CeO₂ and CeF₃, the gap in r²SCAN+U was about 1 to 3 eV too narrow (against the measured gaps in Chen and Kaltsoyannis, J. Phys. Chem. C 126, 11426, 2022; Lukens et al., Chemical Science, 2023; and Itoh et al., Journal of Luminescence, 2009).", "r²SCAN+U can choose the wrong magnetic order, or give one to a crystal that really has none."], "caution": "The crystal's structure or ground state is in some doubt; see the notes after the results.", "values": {"has_imaginary_modes": false, "highest_frequency_cm-1": 542, "optical_frequencies_at_gamma_cm-1": [47, 49, 56, 57, 58, 59, 63, 63, 71, 74, 75, 80, 82, 82, 85, 92, 95, 95, 98, 102, 111, 116, 116, 125, 127, 134, 144, 147, 153, 153, 155, 162, 168, 168, 182, 182, 198, 210, 216, 222, 226, 228, 230, 231, 237, 238, 239, 241, 248, 249, 251, 260, 267, 272, 273, 280, 290, 292, 295, 302, 303, 327, 331, 335, 336, 336, 336, 340, 344, 345, 404, 405, 406, 417, 474, 475, 480, 517, 527, 530, 537], "highest_longitudinal_frequency_at_gamma_cm-1": 542, "frequencies_at_zone_boundary_cm-1": {"q = (0, 0, 1/2)": [32, 32, 33, 33, 52, 52, 62, 62, 63, 63, 72, 72, 75, 75, 75, 75, 81, 81, 83, 83, 99, 99, 103, 103, 115, 115, 128, 128, 140, 140, 156, 156, 159, 159, 165, 165, 170, 170, 195, 195, 215, 215, 222, 222, 230, 230, 236, 236, 238, 238, 251, 251, 252, 252, 269, 269, 278, 278, 293, 293, 294, 294, 303, 303, 335, 335, 336, 336, 339, 339, 344, 344, 403, 403, 412, 412, 467, 467, 488, 488, 523, 523, 541, 541], "q = (1/2, 0, 0)": [37, 37, 38, 38, 50, 50, 58, 58, 66, 66, 67, 67, 74, 74, 80, 80, 85, 85, 90, 90, 98, 98, 106, 106, 114, 114, 126, 126, 143, 143, 146, 146, 156, 156, 166, 166, 176, 176, 186, 186, 212, 212, 224, 224, 233, 233, 240, 240, 241, 241, 247, 247, 268, 268, 270, 270, 272, 272, 294, 294, 296, 296, 310, 310, 323, 323, 335, 335, 336, 336, 344, 344, 403, 403, 411, 411, 474, 474, 483, 483, 524, 524, 533, 533], "q = (1/2, 0, 1/2)": [44, 44, 46, 46, 49, 49, 52, 52, 58, 58, 68, 68, 77, 77, 88, 88, 90, 90, 92, 92, 98, 98, 102, 102, 106, 106, 110, 110, 147, 147, 148, 148, 155, 155, 169, 169, 182, 182, 186, 186, 216, 216, 218, 218, 235, 235, 238, 238, 243, 243, 247, 247, 266, 266, 269, 269, 270, 270, 293, 293, 300, 300, 307, 307, 326, 326, 335, 335, 336, 336, 344, 344, 404, 404, 410, 410, 469, 469, 488, 488, 525, 525, 533, 533], "q = (1/2, 1/2, 0)": [70, 70, 70, 70, 78, 78, 78, 78, 99, 99, 99, 99, 110, 110, 110, 110, 124, 124, 124, 124, 134, 134, 134, 134, 137, 137, 137, 137, 159, 159, 159, 159, 185, 185, 185, 185, 202, 202, 202, 202, 217, 217, 217, 217, 243, 243, 243, 243, 251, 251, 251, 251, 262, 262, 262, 262, 297, 297, 297, 297, 310, 310, 310, 310, 317, 317, 317, 317, 342, 342, 342, 342, 351, 351, 351, 351, 466, 466, 466, 466, 478, 478, 478, 478], "q = (1/2, 1/2, 1/2)": [70, 70, 70, 70, 76, 76, 76, 76, 104, 104, 104, 104, 111, 111, 111, 111, 120, 120, 120, 120, 130, 130, 130, 130, 140, 140, 140, 140, 159, 159, 159, 159, 185, 185, 185, 185, 202, 202, 202, 202, 218, 218, 218, 218, 242, 242, 242, 242, 256, 256, 256, 256, 261, 261, 261, 261, 289, 289, 289, 289, 312, 312, 312, 312, 322, 322, 322, 322, 344, 344, 344, 344, 349, 349, 349, 349, 462, 462, 462, 462, 481, 481, 481, 481], "q = (0, 1/2, 0)": [70, 70, 73, 73, 74, 74, 77, 77, 100, 100, 100, 100, 110, 110, 114, 114, 116, 116, 119, 119, 132, 132, 134, 134, 141, 141, 141, 141, 149, 149, 172, 172, 180, 180, 187, 187, 199, 199, 202, 202, 215, 215, 226, 226, 236, 236, 236, 236, 252, 252, 255, 255, 265, 265, 274, 274, 292, 292, 294, 294, 304, 304, 308, 308, 313, 313, 324, 324, 340, 340, 344, 344, 348, 348, 360, 360, 462, 462, 468, 468, 477, 477, 480, 480], "q = (0, 1/2, 1/2)": [70, 70, 71, 71, 75, 75, 77, 77, 102, 102, 103, 103, 109, 109, 111, 111, 115, 115, 123, 123, 132, 132, 132, 132, 134, 134, 146, 146, 149, 149, 172, 172, 181, 181, 186, 186, 198, 198, 201, 201, 216, 216, 226, 226, 235, 235, 238, 238, 251, 251, 252, 252, 268, 268, 277, 277, 287, 287, 294, 294, 304, 304, 310, 310, 320, 320, 330, 330, 331, 331, 341, 341, 349, 349, 361, 361, 460, 460, 469, 469, 471, 471, 486, 486]}, "dispersion_cm-1": {"(ζ, 0, 0)": {"ζ = 0": [0, 0, 0, 47, 49, 56, 57, 58, 63, 63, 63, 71, 74, 75, 80, 82, 82, 85, 92, 95, 95, 98, 102, 116, 116, 116, 127, 134, 135, 144, 147, 153, 155, 155, 162, 168, 168, 182, 186, 198, 210, 216, 225, 226, 228, 230, 231, 237, 239, 241, 248, 249, 251, 260, 267, 271, 273, 280, 290, 292, 295, 302, 303, 319, 327, 331, 335, 336, 336, 336, 340, 345, 404, 405, 406, 417, 472, 475, 480, 483, 520, 527, 530, 537], "ζ = 1/4*": [19, 20, 34, 47, 50, 51, 54, 57, 61, 63, 64, 72, 73, 75, 81, 83, 85, 88, 88, 96, 97, 100, 101, 103, 119, 121, 123, 124, 139, 144, 151, 152, 152, 156, 162, 168, 170, 183, 183, 193, 210, 215, 225, 226, 229, 231, 235, 239, 240, 242, 247, 250, 257, 262, 268, 271, 272, 277, 292, 293, 295, 304, 307, 309, 325, 329, 335, 335, 336, 336, 342, 345, 403, 405, 408, 415, 472, 475, 481, 484, 521, 526, 531, 535], "ζ = 1/2": [37, 37, 38, 38, 50, 50, 58, 58, 66, 66, 67, 67, 74, 74, 80, 80, 85, 85, 90, 90, 98, 98, 106, 106, 114, 114, 126, 126, 143, 143, 146, 146, 156, 156, 166, 166, 176, 176, 186, 186, 212, 212, 224, 224, 233, 233, 240, 240, 241, 241, 247, 247, 268, 268, 270, 270, 272, 272, 294, 294, 296, 296, 310, 310, 323, 323, 335, 335, 336, 336, 344, 344, 403, 403, 411, 411, 474, 474, 483, 483, 524, 524, 533, 533]}, "(0, ζ, 0)": {"ζ = 0": [0, 0, 0, 47, 49, 56, 57, 58, 59, 63, 63, 71, 74, 75, 80, 82, 82, 85, 92, 95, 95, 98, 102, 111, 116, 116, 125, 127, 134, 144, 147, 153, 153, 155, 162, 168, 168, 182, 182, 198, 216, 222, 226, 228, 230, 231, 237, 238, 239, 241, 248, 249, 251, 260, 267, 271, 273, 280, 290, 292, 295, 302, 303, 322, 327, 331, 336, 336, 336, 340, 344, 345, 404, 405, 406, 417, 474, 475, 480, 496, 517, 527, 530, 537], "ζ = 1/4*": [51, 53, 65, 66, 73, 74, 78, 81, 83, 84, 90, 91, 94, 102, 102, 107, 107, 112, 113, 116, 119, 121, 130, 131, 131, 137, 141, 145, 148, 150, 152, 156, 156, 161, 172, 173, 174, 175, 180, 185, 221, 223, 230, 230, 231, 235, 246, 253, 258, 269, 270, 272, 272, 273, 277, 280, 280, 285, 286, 288, 297, 307, 307, 312, 319, 331, 336, 340, 341, 351, 353, 363, 366, 375, 381, 381, 449, 461, 461, 481, 485, 487, 488, 493], "ζ = 1/2": [70, 70, 73, 73, 74, 74, 77, 77, 100, 100, 100, 100, 110, 110, 114, 114, 116, 116, 119, 119, 132, 132, 134, 134, 141, 141, 141, 141, 149, 149, 172, 172, 180, 180, 187, 187, 199, 199, 202, 202, 215, 215, 226, 226, 236, 236, 236, 236, 252, 252, 255, 255, 265, 265, 274, 274, 292, 292, 294, 294, 304, 304, 308, 308, 313, 313, 324, 324, 340, 340, 344, 344, 348, 348, 360, 360, 462, 462, 468, 468, 477, 477, 480, 480]}, "(0, 0, ζ)": {"ζ = 0": [0, 0, 0, 47, 49, 56, 57, 58, 59, 63, 63, 71, 74, 75, 80, 82, 82, 85, 92, 95, 95, 98, 102, 111, 116, 121, 125, 132, 134, 144, 147, 153, 153, 155, 162, 168, 168, 182, 182, 198, 210, 216, 222, 226, 228, 231, 237, 238, 238, 241, 248, 249, 251, 260, 267, 271, 273, 280, 290, 292, 295, 302, 303, 307, 331, 335, 336, 336, 336, 340, 344, 345, 403, 404, 405, 417, 464, 474, 480, 489, 517, 530, 537, 542], "ζ = 1/4*": [17, 18, 32, 43, 48, 50, 54, 59, 63, 64, 69, 71, 72, 78, 79, 80, 81, 85, 86, 96, 96, 100, 100, 101, 112, 124, 127, 128, 137, 142, 151, 155, 156, 158, 161, 168, 169, 175, 189, 198, 211, 217, 222, 224, 226, 234, 237, 237, 238, 239, 249, 250, 251, 258, 267, 271, 272, 287, 288, 293, 295, 298, 303, 306, 335, 335, 335, 336, 336, 341, 342, 346, 403, 404, 408, 416, 465, 471, 484, 489, 519, 528, 538, 542], "ζ = 1/2": [32, 32, 33, 33, 52, 52, 62, 62, 63, 63, 72, 72, 75, 75, 75, 75, 81, 81, 83, 83, 99, 99, 103, 103, 115, 115, 128, 128, 140, 140, 156, 156, 159, 159, 165, 165, 170, 170, 195, 195, 215, 215, 222, 222, 230, 230, 236, 236, 238, 238, 251, 251, 252, 252, 269, 269, 278, 278, 293, 293, 294, 294, 303, 303, 335, 335, 336, 336, 339, 339, 344, 344, 403, 403, 412, 412, 467, 467, 488, 488, 523, 523, 541, 541]}}, "density_of_states": {"bin_width_cm-1": 40, "percent_of_modes": [1, 11, 15, 13, 9, 8, 12, 10, 9, 3, 1, 5, 3, 1]}, "mean_frequency_cm-1": 228, "mean_frequency_by_element_cm-1": {"Ba": 99, "Ce": 137, "O": 305}, "debye_temperature_of_the_mean_frequency_K": 437, "widest_gap_cm-1": 31, "branch_groups": [{"branches": 40, "range_cm-1": [0, 203], "kinetic_energy_percent": {"Ce": 54, "Ba": 30, "O": 16}}, {"branches": 36, "range_cm-1": [210, 417], "kinetic_energy_percent": {"O": 94}}, {"branches": 8, "range_cm-1": [448, 542], "kinetic_energy_percent": {"O": 97}}], "zero_point_energy_meV_per_atom": 42.3, "vibrational_free_energy_meV_per_atom": {"50 K": 42, "100 K": 39, "200 K": 24, "298 K": -1, "600 K": -118, "1000 K": -332}, "vibrational_entropy_J_per_K_mol_atoms": {"50 K": 2.8, "100 K": 8.9, "200 K": 20.1, "298 K": 28.4, "600 K": 44.8, "1000 K": 57.2}, "isochoric_heat_capacity_J_per_K_mol_atoms": {"50 K": 5.6, "100 K": 12.4, "200 K": 19.5, "298 K": 22.1, "600 K": 24.2, "1000 K": 24.7}, "isochoric_specific_heat_at_298_K_J_per_g_K": 0.322, "mean_on_site_force_constant_N_per_m": {"Ba": 95, "Ce": 192, "O": 97}, "rms_displacement_along_one_axis_at_298_K_Å": {"Ba": 0.091, "Ce": 0.074, "O": 0.098}, "rms_displacement_along_one_axis_at_0_K_Å": {"Ba": 0.038, "Ce": 0.033, "O": 0.064}, "rms_displacement_by_axis_at_298_K_Å": {"Ba": {"a": 0.089, "b": 0.091, "c": 0.091}, "Ce": {"a": 0.079, "b": 0.068, "c": 0.075}, "O": {"a": 0.105, "b": 0.089, "c": 0.099}}}, "structure": {"cell": {"a": 10.675, "b": 3.645, "c": 12.57}, "sites": [["Ba", "4c", 0.249, 0.25, 0.1472], ["Ce", "4c", 0.0766, 0.25, 0.8878], ["Ce", "4c", 0.0795, 0.25, 0.3874], ["O", "4c", 0.0706, 0.25, 0.5765], ["O", "4c", 0.2878, 0.25, 0.8256], ["O", "4c", 0.3768, 0.25, 0.5181], ["O", "4c", 0.4857, 0.25, 0.2834]], "relaxed_in": "r²SCAN+U (U = 1 eV on Ce)", "starting_structure": "a calculated one from the Materials Project"}, "ground_state": {"method": "r²SCAN+U", "program": "dft", "energy_above_hull_meV_per_atom": 0, "magnetic_order": "ferromagnetic", "kind_of_order_is_decided_in_this_method": false}, "notes_on_the_results": {"notes": ["The zone's boundary is listed only where a wave doubles the cell. The softest mode there has 59% of its kinetic energy on Ce, 29% on Ba and 12% on O, and moves the atoms mostly along a.", "The forces are those of its calculated ferromagnetic order at 0 K.", "The remaining notes are on the crystal's structure and ground state.", "Learned potentials relaxed some other structures of this formula and put them higher, and DFT didn't calculate them, so one may still be lower.", "The magnetic order is undecided, since the lowest states are too close to rank with confidence.", "The gap depends on the order: in r²SCAN+U and on the same k-points, another state, with opposed spins and no net moment, has a gap that is 0.12 eV wider."]}, "run_times": {"this_property": ["r²SCAN+U single point, 115 runs (spin-polarised): from 3.6 min (28 atoms, 128 k-points) to 78 min (56 atoms, 64 k-points) on 16 vCPUs, summing to 78 h.", "PBEsol+U single point, 2 runs (28 atoms, 20 k-points, spin-polarised): 90 s to 5.5 min each on 4 vCPUs (AMD EPYC).", "PBEsol+U single point (28 atoms, 90 k-points, spin-polarised): 92 s on 16 vCPUs (AMD EPYC).", "PBEsol+U search for the lowest filling of the orbitals (28 atoms, 6 k-points, spin-polarised, light settings): 89 s on 4 vCPUs (AMD EPYC).", "PBEsol+U relaxation (28 atoms, 20 k-points, spin-polarised, 7 steps): 3.2 min on 16 vCPUs (AMD EPYC).", "PBEsol+U single point with band energies, 2 runs (28 atoms, 90 k-points, spin-polarised): 60 s (bands at 11 k-points) and 84 s (bands at 53 k-points) on 16 vCPUs (AMD EPYC).", "PBEsol+U DFPT permittivity and Born charges with their ground state (28 atoms, 40 k-points, 160-point k-mesh for the field's response in a reduced basis, spin-polarised): 9.5 min on 16 vCPUs (AMD EPYC).", "phonopy, phonon spectrum and thermal properties from given force constants (28 atoms): 5 s on 4 vCPUs (AMD EPYC).", "phonopy, phonon density of states from given force constants (28 atoms): 2 s on 4 vCPUs (AMD EPYC).", "phonopy, phonon dispersion from given force constants (28 atoms): 2 s on 4 vCPUs (AMD EPYC).", "Together these used 1248 vCPU-hours."]}}